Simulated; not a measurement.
{"material": "amorphous B₆₀Al₂₇Ge₈P₅ oxide", "family": "silicate glasses and oxynitrides", "design": {"base": "B", "second": "Ge", "second_percent": 8, "third": "P", "third_percent": 5, "fourth": "Al", "fourth_percent": 27, "nitrogen": 0}, "nominal_atomic_percent": {"Al": 10.42, "B": 23.17, "Ge": 3.09, "O": 61.39, "P": 1.93}, "method": "One cell of this glass, which learned potentials quenched from the melt and DFT then relaxed. One cell's values scatter about the glass's. Springs kept the hot anions from pairing. So fast a quench leaves more disorder than a real glass has, and the composition may really crystallise or unmix. VASP then calculated the cells in r²SCAN+rVV10 at one k-point, without spin. A cell counts as relaxed if no force is over 0.15 eV/Å. A learned potential proposes how the ions follow a strain or a field, and directions in which it slides are pinned. That can leave one cell's modulus a fifth too high. The moduli are Voigt's averages, an upper bound. Neighbours are counted within 1.32 times the cation's usual distance to its three nearest anions, and their means are over the cations. The mean bond length averages each kind of bond's median. The formation energy is from the elements' crystals and molecules, whose runs had their own cutoff and k-meshes, with no correction. The electrons' responses are plain r²SCAN's. The spectrum is of independent electrons on a finer mesh, with the empty bands raised by HSE06's shift. Tauc's line is fitted where α is 30,000 to 200,000 per cm, and no gap is given where it ends well below the cells' lowest transitions. The index is at 633 nm, from ε∞ in a finite field, with that spectrum's dispersion.", "check_against_measurements": {"summary": "Against measurements on dense films and bulk glasses of oxides and oxynitrides, this method's mean error, and its root-mean-square error in a change, were: density 1% low and 5% (45 cases); Young's modulus 18% low and 21% (29 cases); index 1% high and 3% (34 cases); dielectric constant κ 3% low and 37% (76 cases); Tauc gap 13% low and 23% (31 cases, and 1 with no value). Over amorphous materials of all sorts, they were 1% high and 2% for 50 bond lengths, and 1% high and 13% for 53 coordination numbers. No formation energy or thermal conductivity was compared.", "properties": {"density": {"bar": "met", "least_change_taken_as_resolved": "12%"}, "Young's modulus": {"bar": "missed, with an error in a change of 21% (23% among films), against a bar of 11% and 64% for predicting no change", "least_change_taken_as_resolved": "26%"}, "refractive index": {"bar": "missed, with an error in a change of 4.1% among films, against a bar of 3.5% and 19% for predicting no change", "least_change_taken_as_resolved": "7%"}, "dielectric constant κ": {"bar": "missed, with an error in a change of 37% (45% among films), against a bar of 15% and 90% for predicting no change", "least_change_taken_as_resolved": "57%"}, "Tauc gap": {"bar": "missed, with an error in a change of 23%, against a bar of 9% and 39% for predicting no change", "least_change_taken_as_resolved": "26%"}, "mean bond length": {"bar": "missed, with an error in a change of 2.7% among films, against a bar of 2% and 22% for predicting no change", "least_change_taken_as_resolved": "4%"}, "mean coordination number": {"bar": "missed, with an error in a change of 13% (15% among films), against a bar of 10% and 69% for predicting no change", "least_change_taken_as_resolved": "17%"}}}, "atoms_in_the_cell": {"Al": 10, "B": 24, "Ge": 3, "O": 62, "P": 2}, "density_g_per_cm3": 2.353, "youngs_modulus_gpa": 41.298, "mean_coordination": 3.538, "mean_bond_length_angstrom": 1.545, "formation_energy_ev_per_atom": -2.578, "static_dielectric_constant": 4.552, "refractive_index": 1.523, "tauc_gap_ev": 6.156, "bulk_modulus_gpa": 23.925, "shear_modulus_gpa": 17.033, "electronic_dielectric_constant": 2.289, "hse06_gap_between_levels_at_gamma_ev": 5.085, "failures": [], "structure_from_the_learned_potential": {"cubic_cell_side_angstrom": 10.817, "positions_angstrom": {"Al": [[3.254, 8.316, 6.995], [8.121, 7.58, 8.121], [3.776, 8.352, 9.648], [4.05, 5.531, 8.172], [10.419, 3.404, 9.456], [4.979, 1.993, 6.564], [8.627, 0.936, 10.144], [10.758, 0.632, 8.378], [10.544, 6.614, 5.634], [10.402, 2.596, 6.253]], "B": [[6.04, 10.101, 10.201], [0.005, 8.243, 8.701], [1.815, 10.065, 8.02], [0.869, 6.135, 2.798], [7.545, 3.4, 9.813], [5.346, 9.964, 5.73], [2.412, 6.474, 4.735], [0.143, 0.37, 4.699], [2.882, 7.093, 1.308], [9.525, 9.455, 2.519], [6.763, 0.473, 1.314], [7.949, 10.197, 8.341], [6.004, 8.339, 3.705], [4.732, 3.106, 0.875], [4.398, 6.405, 3.212], [8.15, 5.921, 5.709], [6.469, 5.544, 9.347], [7.978, 7.603, 2.252], [0.805, 9.199, 5.746], [5.155, 2.534, 9.399], [0.509, 1.609, 0.204], [2.338, 2.825, 5.634], [5.977, 4.583, 6.201], [0.302, 0.487, 2.312]], "Ge": [[9.012, 5.209, 2.995], [7.382, 10.794, 3.893], [7.658, 2.979, 4.771]], "O": [[2.951, 9.442, 8.554], [6.034, 3.543, 1.266], [7.695, 9.189, 7.534], [4.075, 6.827, 1.899], [10.58, 10.081, 1.968], [1.012, 1.158, 1.384], [4.631, 9.03, 6.25], [6.24, 9.499, 4.587], [6.348, 0.496, 2.625], [10.629, 5.343, 2.403], [4.333, 2.642, 10.527], [5.465, 0.459, 5.957], [6.322, 3.216, 6.178], [4.626, 2.235, 8.222], [0.383, 5.5, 6.804], [10.452, 0.8, 10.239], [2.571, 7.084, 5.883], [0.115, 1.092, 3.528], [2.836, 7.729, 0.133], [9.579, 7.893, 9.014], [5.338, 9.06, 9.86], [2.318, 5.075, 8.327], [4.019, 3.287, 2.095], [0.73, 2.859, 10.631], [6.898, 8.344, 2.663], [8.036, 0.745, 0.969], [5.207, 5.032, 9.386], [8.776, 2.786, 9.994], [10.527, 2.457, 7.989], [8.301, 3.664, 3.198], [9.165, 8.229, 2.003], [7.861, 1.251, 4.931], [10.532, 0.885, 5.875], [5.761, 0.084, 0.462], [3.54, 2.481, 5.643], [6.946, 5.344, 5.516], [8.673, 6.584, 6.737], [10.756, 5.09, 9.194], [5.425, 5.266, 3.118], [7.53, 4.737, 9.784], [9.097, 6.027, 4.628], [7.239, 10.496, 9.54], [3.291, 5.863, 3.936], [1.005, 6.367, 4.222], [0.726, 9.955, 4.61], [1.643, 0.61, 8.04], [8.947, 0.338, 8.344], [3.92, 7.238, 8.264], [7.904, 6.243, 2.136], [1.022, 7.25, 8.509], [5.048, 7.492, 3.975], [8.863, 9.956, 3.611], [1.142, 3.194, 5.556], [1.665, 6.689, 1.897], [4.844, 5.005, 6.693], [0.434, 9.541, 8.566], [6.808, 6.734, 8.834], [6.54, 2.516, 9.576], [9.008, 3.51, 5.773], [5.951, 2.926, 3.791], [1.866, 9.461, 6.585], [10.692, 8.266, 5.99]], "P": [[5.399, 3.823, 2.711], [0.933, 5.715, 8.223]]}}, "structure_relaxed_by_dft": {"cubic_cell_side_angstrom": 10.832, "positions_angstrom": {"Al": [[3.252, 8.332, 7.015], [8.125, 7.598, 8.104], [3.78, 8.369, 9.661], [4.05, 5.548, 8.162], [10.435, 3.404, 9.448], [5.005, 2.002, 6.587], [8.643, 0.94, 10.156], [10.766, 0.629, 8.384], [10.528, 6.645, 5.643], [10.412, 2.589, 6.254]], "B": [[6.053, 10.111, 10.213], [10.826, 8.259, 8.706], [1.817, 10.09, 8.031], [0.87, 6.165, 2.816], [7.563, 3.404, 9.815], [5.359, 9.981, 5.769], [2.401, 6.496, 4.761], [0.137, 0.367, 4.689], [2.893, 7.105, 1.323], [9.533, 9.457, 2.523], [6.799, 0.453, 1.324], [7.956, 10.22, 8.335], [6.009, 8.337, 3.74], [4.739, 3.117, 0.893], [4.395, 6.406, 3.242], [8.156, 5.948, 5.694], [6.478, 5.549, 9.314], [7.98, 7.593, 2.276], [0.809, 9.218, 5.746], [5.165, 2.552, 9.427], [0.521, 1.616, 0.189], [2.354, 2.816, 5.674], [5.982, 4.603, 6.2], [0.287, 0.484, 2.298]], "Ge": [[9.033, 5.195, 2.997], [7.406, 10.786, 3.924], [7.664, 2.975, 4.781]], "O": [[2.941, 9.458, 8.582], [6.045, 3.576, 1.281], [7.697, 9.211, 7.527], [4.082, 6.821, 1.924], [10.582, 10.091, 1.958], [1.008, 1.165, 1.375], [4.631, 9.047, 6.277], [6.252, 9.506, 4.621], [6.39, 0.48, 2.639], [10.658, 5.349, 2.422], [4.341, 2.655, 10.558], [5.491, 0.461, 6.0], [6.332, 3.228, 6.19], [4.648, 2.255, 8.242], [0.375, 5.531, 6.799], [10.468, 0.808, 10.237], [2.569, 7.101, 5.913], [0.095, 1.088, 3.516], [2.865, 7.733, 0.139], [9.578, 7.906, 9.002], [5.344, 9.079, 9.854], [2.316, 5.1, 8.303], [4.037, 3.278, 2.124], [0.749, 2.864, 10.612], [6.907, 8.34, 2.702], [8.072, 0.72, 0.967], [5.213, 5.03, 9.37], [8.796, 2.791, 10.008], [10.527, 2.453, 7.987], [8.329, 3.643, 3.2], [9.159, 8.233, 2.005], [7.876, 1.243, 4.953], [10.542, 0.88, 5.869], [5.787, 0.063, 0.476], [3.563, 2.488, 5.675], [6.96, 5.357, 5.519], [8.691, 6.618, 6.719], [10.779, 5.087, 9.18], [5.413, 5.254, 3.165], [7.548, 4.742, 9.737], [9.107, 6.043, 4.616], [7.252, 10.518, 9.545], [3.275, 5.87, 3.964], [0.992, 6.41, 4.243], [0.733, 9.969, 4.603], [1.638, 0.621, 8.044], [8.957, 0.343, 8.346], [3.918, 7.253, 8.284], [7.904, 6.231, 2.159], [1.015, 7.259, 8.518], [5.048, 7.492, 4.006], [8.892, 9.951, 3.64], [1.155, 3.179, 5.596], [1.672, 6.728, 1.924], [4.845, 5.033, 6.687], [0.423, 9.56, 8.565], [6.81, 6.742, 8.797], [6.552, 2.515, 9.621], [9.031, 3.517, 5.764], [5.979, 2.922, 3.792], [1.872, 9.479, 6.59], [10.705, 8.293, 6.001]], "P": [[5.416, 3.826, 2.73], [0.931, 5.729, 8.213]]}}, "run_times": ["melt and quench on the learned potential PET-MAD-S 1.6 (with VASP's single points, to correct its pressure), 6 runs (101 atoms): 3,196 to 5,104 s each on 4 vCPUs (Intel Xeon).", "r²SCAN+rVV10 relaxation in VASP, 6 runs (101 atoms): 561 to 4,243 s each on 16 vCPUs (AMD EPYC, Intel Xeon).", "r²SCAN response to a field in VASP, 4 runs (101 atoms): 1,023 to 1,814 s each on 16 vCPUs (AMD EPYC).", "r²SCAN+rVV10 force constants in VASP, 4 runs (101 atoms): 1,187 to 1,475 s each on 16 vCPUs (AMD EPYC).", "r²SCAN+rVV10 elastic constants in VASP, 5 runs (101 atoms): 1,787 to 2,295 s each on 16 vCPUs (AMD EPYC, Intel Xeon).", "HSE06 levels in VASP, 4 runs (101 atoms): 133 to 203 s each on 16 vCPUs (AMD EPYC).", "r²SCAN optical spectrum in VASP, 4 runs (101 atoms): 441 to 551 s each on 16 vCPUs (AMD EPYC, Intel Xeon).", "r²SCAN response to a field in VASP (again, by damped steps, as the Born charges had missed their sum rule) (101 atoms): 1,843 s on 16 vCPUs (AMD EPYC).", "r²SCAN+rVV10 elastic constants in VASP, with no result: 2,055 s on 16 vCPUs (AMD EPYC)."]}